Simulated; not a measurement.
{"formula": "ZnAlSn2As4", "space_group": "I-42m", "property": "relaxed structure and formation energy", "method": {"name": "r²SCAN+rVV10", "program": "dft"}, "notes": ["A learned potential took the relaxation's first steps, and DFT finished it. No distortion of lower symmetry was looked for, except any that an order of spins or orbitals brings, so the crystal may be unstable against one.", "The values with spin–orbit coupling rest on a further run, with no atom moved. All the others leave it out.", "The hull is built from a list of measured and predicted phases of these elements, in the same method. Most of those were relaxed by a learned potential and then loosely by DFT, which in a few left the potential's cell as it was.", "The states at the Fermi level are averaged over about 0.1 eV.", "Our list of phases has no other structure of this formula, so none was compared."], "structure": {"cell": {"a": 5.948, "c": 11.697}, "sites": [["Zn", "2a", 0, 0, 0], ["Al", "2b", 0, 0, 0.5], ["Sn", "4d", 0, 0.5, 0.25], ["As", "8i", 0.2496, 0.2496, 0.3893]], "relaxed_in": "r²SCAN+rVV10", "before_relaxation": {"source": "a calculated one from the Alexandria database", "space_group": "Fmm2", "cell": {"a": 8.45, "b": 8.752, "c": 11.769}, "sites": [["Zn", "4a", 0, 0, 0], ["Al", "4a", 0, 0, 0.4988], ["Sn", "8b", 0.25, 0.25, 0.2478], ["As", "8c", 0, 0.2487, 0.3907], ["As", "8d", 0.2487, 0, 0.6135]]}}, "values": {"formation_energy_eV_per_atom": -0.21, "energy_above_hull_meV_per_atom": 90, "cohesive_energy_eV_per_atom": 3.29, "band_gap_eV": 0.0, "states_at_fermi_level_per_eV_per_atom": 0.3, "unenhanced_sommerfeld_coefficient_mJ_per_K2_per_mol_of_atoms": 0.72, "density_g_per_cm3": 5.05, "volume_Å3_per_atom": 25.86, "magnetic_order": "none", "formation_energy_with_spin_orbit_eV_per_atom": -0.208, "band_gap_with_spin_orbit_eV": 0.0, "states_at_fermi_level_with_spin_orbit_per_eV_per_atom": 0.31, "dimensions_of_bonding": 3, "is_polar": false, "nearest_neighbours_Å": {"Al–As": 2.47, "Zn–As": 2.47, "Sn–As": 2.66}, "neighbours": {"Zn": "4 As at 2.47 Å [ZnAs₄ tetrahedron, angles 106 to 117°]", "Al": "4 As at 2.47 Å [AlAs₄ tetrahedron, angles 106 to 117°]", "Sn": "4 As at 2.66 Å [SnAs₄ tetrahedron, angles 104 to 112°]", "As": "1 Al at 2.47 Å, 1 Zn at 2.47 Å and 2 Sn at 2.66 Å"}, "lowest_mixture_of_other_formulas": [{"formula": "ZnSnAs2", "space_group": "I-42d", "share_of_atoms": 0.5, "formation_energy_eV_per_atom": -0.249, "structure_is_from": "the Materials Project"}, {"formula": "AlAs", "space_group": "F-43m", "share_of_atoms": 0.25, "formation_energy_eV_per_atom": -0.608, "structure_is_from": "the Materials Project"}, {"formula": "SnAs", "space_group": "I4mm", "share_of_atoms": 0.25, "formation_energy_eV_per_atom": -0.094, "structure_is_by_analogy": true}], "energy_above_that_mixture_meV_per_atom": 90}, "notes_on_the_results": {"notes": ["The crystal's relaxation began in space group Fmm2 with 8 atoms in the primitive cell, and ended within 0.03 Å of the higher symmetry of space group I-42m.", "Through its 4 As, Zn shares corners with 4 Al and 8 Sn. Through its 4 As, Al shares corners with 4 Zn and 8 Sn. Through its 4 As, Sn shares corners with 4 Zn, 4 Al and 4 Sn (Sn–As–Sn 104°).", "The formation energy is relative to hcp Zn, fcc Al, grey Sn and grey As.", "No moments survive from a start with parallel spins."], "on_the_method": {"known_error": "On compounds with a large volume per atom in our tests, it missed measured formation enthalpies by 0.06 eV per atom and volumes by 1.7% on average. Its competing phases and elements may have used any of our builds. Put on one zero, their energies agreed within 0.13 meV per atom in nine of ten, but about one magnetic run in fifty ended in another state."}}, "run_times": {"relaxation_and_ground_state": ["The learned potential PET-MAD, first guess at the structure, which DFT may not use (8 atoms): 15 s on 4 vCPUs (AMD EPYC).", "r²SCAN+rVV10 single point, 3 runs (8 atoms): from 11 s (144 k-points, light settings) to 21 s (144 k-points, spin-polarised, light settings) on 4 vCPUs (AMD EPYC), summing to 47 s.", "r²SCAN+rVV10 relaxation, 3 runs (8 atoms): from 12 s (200 k-points, 4 steps) to 19 s (432 k-points, 5 steps) on 16 vCPUs (AMD EPYC), summing to 45 s.", "r²SCAN+rVV10 single point with band energies (8 atoms, 245 k-points, bands at 196 k-points): 18 s on 16 vCPUs (AMD EPYC).", "r²SCAN+rVV10 single point with density of states (8 atoms, 5×5×5 k-mesh, 10×10×10 k-mesh for the density of states): 11 s on 16 vCPUs (AMD EPYC).", "r²SCAN+rVV10+SOC single point with density of states (8 atoms, 5×5×5 k-mesh, 10×10×10 k-mesh for the density of states): 32 s on 16 vCPUs (AMD EPYC).", "Together these used 32 vCPU-minutes."]}}